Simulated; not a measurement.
{"subject": "InGaZnO₄ with Sb on 4% of the In sites (4.9×10²⁰ cm⁻³)", "series": ["Dopants on 4% of the In sites of InGaZnO₄ (4.9×10²⁰ cm⁻³)", "Sb on In in InGaZnO₄"], "host": {"name": "InGaZnO₄", "space_group": "R3m", "conventional_vectors_ang": {"a": [-1.655, 2.867, 0.0], "b": [3.311, 0.0, 0.0], "c": [0.0, 0.0, -25.765]}, "about": "Its lattice was relaxed beforehand in our DFT code, with r²SCAN. It's a crystal with its Ga and Zn in separate layers. Real IGZO has those mixed, and in transistors is mostly amorphous.", "conduction_edge_at": "Γ", "valence_edge_at": "0.33 of the way from Γ to Z"}, "cell": {"about": "One neutral dopant in a periodic cell with the undoped lattice, so the dopants form an ordered array, all of them substitutional, with no pairs, clusters or compensating defects. It doesn't show whether so much can be dissolved, or how much of it would be active in a real sample. In particular, one neutral dopant can't form a negative DX centre by taking another's electron.", "formula": "Zn25In24Ga25O100Sb", "nearest_dopants_apart_ang": 12.8, "vectors_ang": [[0.0, -9.557, -8.588], [8.277, -4.779, 8.588], [-8.277, -4.779, 8.588]]}, "structure": {"method": "r²SCAN in VASP 6.6.1 (our patched build), on a k-mesh of 3×3×3, through Γ, with our own optimiser. PBEsol first relaxed 6 starts with no symmetry in a cell of 63 atoms: the dopant on its site, with its neighbours moved out or in, with a bond broken in either of two ways, and shaken. r²SCAN then relaxed the lowest few there, each with the symmetry that it nearly had, and the best once more with no symmetry and a bond stretched. That search was repeated in a cell of 28 atoms, where free electrons cost more, and its best form, if new, was tried too. The lowest, and up to five others that might be lower at this concentration, were then relaxed in this cell. A form with less symmetry is taken only if it's lower by about 0.03 eV. In r²SCAN, a dopant whose valence differs from the replaced atom's began with a moment, and unless one is given lost it, or was lower without it. A hybrid's own relaxation, which wasn't run, might trap a carrier that this leaves free.", "known_error": "The search can miss a lower form for a dopant with two or more spare electrons. ", "site": "In site, beside 6 O", "point_group": "3m", "keeps_the_site's_symmetry": true, "dopant's_move_ang": 0.12, "bonds_ang": ["O 2.207", "O 2.207", "O 2.207", "O 2.291", "O 2.291", "O 2.291"], "the_replaced_atom's_bonds_ang": ["O 2.185", "O 2.185", "O 2.185", "O 2.191", "O 2.191", "O 2.191"], "atoms_near_the_dopant_ang": ["Sb 0.000 0.000 0.000", "O 1.622 -0.937 -1.167", "O -1.622 -0.937 -1.167", "O 0.000 1.873 -1.167", "O 0.000 -2.073 0.974", "O -1.795 1.037 0.974", "O 1.795 1.037 0.974", "O 0.000 0.000 -3.168", "In 3.348 0.007 -0.122", "In -3.348 0.007 -0.122", "In -1.668 -2.903 -0.122", "In 1.667 -2.903 -0.122", "In 1.680 2.896 -0.122", "In -1.680 2.896 -0.122", "O 0.000 0.000 3.447", "Zn 0.000 -1.935 2.938", "Zn -1.676 0.968 2.938", "Zn 1.676 0.968 2.938", "Ga 1.652 -0.954 -3.152", "Ga -1.652 -0.954 -3.152", "Ga 0.000 1.908 -3.152", "O 3.311 -1.912 0.931", "O -3.311 -1.912 0.931", "O 0.000 3.824 0.931", "O 0.000 -3.837 -1.199", "O 3.323 1.919 -1.199", "O -3.323 1.919 -1.199"]}, "lattice_strain": {"method": "r²SCAN in VASP 6.6.1 (our patched build): the doped cell's stress, less the undoped cell's and corrected for the plane waves' cutoff and the forces left on its atoms, over the host's stiffness. This is the strain that would free the cell, to first order, averaged over the dopant's orientations. It includes the free carriers' own effect. The bands below are at the undoped lattice, and the gap's further change is the undoped host's under this strain, in r²SCAN.", "known_error": "Against measured lattices, for 17 dopants in Si, Ge, diamond, GaAs, GaSb and two oxides, the median error in the strain over the dopants' density was 0.25 Å³, or 9%, with every sign right, which passed our check. In those oxides, Nb's in SrTiO₃ was 1% too large, and Sn's in In₂O₃ 37% too small. It has no layered host.", "mean_linear_strain_percent": 0.092, "by_axis_percent": {"across c": 0.129, "along c": 0.017}, "linear_strain_over_the_dopants'_density_ang3": 1.87, "gap's_further_change_eV": -0.009}, "bands": {"method": "Each method is a self-consistent run in VASP 6.6.1 (our patched build) on the structure above, with a Gaussian smearing of 0.08 eV and no spin–orbit coupling. Our own script unfolds its orbitals by projecting them on the host's Bloch states. A doped cell's band edge is where most of the weight of the host's edge state has gone, so the dopant's own states may lie in the gap beyond it. Where the dopant splits degenerate states, an edge or valley is the mean of those that fold onto one k-point of the cell. Changes are from the same cell with no dopant, and an edge's own shift is against the mean potential at the cores of the host's atoms beyond the dopant's neighbours. A share on an atom is that of the weight within all the atoms' spheres. Carriers count as free where over half of their orbital (or 35%, if that gives a whole number of them) lies on the host's few states nearest the edge, or nearly all on its nearest dozen, and the edge itself holds some. Two filled orbitals that share one such state evenly count as one. The plane waves reach 430 eV, with the PAW files Ga_d_GW, In_d_GW, O_GW, Sb_GW and Zn_GW. Levels are from the doped cell's valence edge, and their ranges are over the k-points that were run. The dopant's own are the states with over a quarter of their weight on it, within the energies that were looked at. For these levels, an edge that isn't well defined is taken as the undoped cell's, aligned by the potential at the cores, or, in a cell with no free carriers or partly filled band, as its lowest empty level, if that is higher.", "known_error": "Which of a dopant's carriers are bound, and its own levels, weren't checked against measurements, and one dopant in a cell can't be a mixture of charge states. Mo on 6.25% of In₂O₃'s In sites has no free electrons here in HSE06, though measured Mo-doped films have 2 to 5×10²⁰ cm⁻³. In our tests on F in ZnO and Al in Si, a cutoff of 620 eV with finer grids moved the meta-GGAs' change of gap, Fermi level and mass by at most 1%. For Al in 54 atoms of Si, a finer k-mesh moved HSE06's by 3%, 1% and under 1%. The array's shape matters. For 147 dopants in two shapes of cell, scaled to one concentration, r²SCAN's change of gap differed by a median of 0.012 eV (28% of it), and for one in ten by over 0.04 eV, or more than its own size. ", "r²SCAN, a meta-GGA": {"k_mesh": "3×3×3, through Γ", "spin": "It was run without spin.", "outcome": "It gives no free carriers.", "undoped_gap_eV": 1.749, "conduction_edge": {"note": "It isn't well defined, since the dopant spreads its weight over levels that lie well apart.", "split_between": [{"shift_eV": -0.473, "weight_percent": 51}, {"shift_eV": 0.412, "weight_percent": 48}]}, "valence_edge": {"shift_eV": -0.004, "weight_kept_percent": 100, "on_the_dopant_percent": 0.0}, "gap_between_the_cell's_filled_and_empty_bands_at_the_k_points_run_eV": 0.609, "conduction_band_at_the_level_that_one_electron_for_each_dopant_would_reach": {"slope_over_the_undoped_band's": 0.95, "with_only_the_seven_nearest_put_down_to_the_array": 0.93, "with_the_array's_own_slowing": 0.83, "weight_kept_percent": 81, "on_the_dopant_percent": 3.6, "mostly_in_its_shell": "s", "on_the_replaced_atom_when_undoped_percent": 1.2}, "impurity_bands_in_the_gap": [{"mean_eV": 1.5, "range_eV": [1.28, 1.56], "filled_percent": 100, "on_the_dopant_percent": 29, "on_its_neighbours_percent": 49, "can_hold_electrons": 2}], "dopant's_own_levels": [{"shell": "s", "lies": "in the gap", "mean_eV": 1.51, "range_eV": [1.45, 1.56], "filled_percent": 100, "on_the_dopant_percent": 29}], "energies_looked_at_eV": [-1.2, 5.7]}, "TASK, a meta-GGA made for band gaps": {"k_mesh": "3×3×3, through Γ", "spin": "It was run without spin.", "outcome": "It gives no free carriers.", "undoped_gap_eV": 2.669, "conduction_edge": {"note": "It isn't well defined, since the dopant spreads its weight over levels that lie well apart.", "split_between": [{"shift_eV": -0.959, "weight_percent": 24}, {"shift_eV": 0.239, "weight_percent": 75}]}, "valence_edge": {"shift_eV": -0.006, "weight_kept_percent": 100, "on_the_dopant_percent": 0.0}, "gap_between_the_cell's_filled_and_empty_bands_at_the_k_points_run_eV": 1.08, "conduction_band_at_the_level_that_one_electron_for_each_dopant_would_reach": {"slope_over_the_undoped_band's": 0.98, "with_only_the_seven_nearest_put_down_to_the_array": 0.96, "with_the_array's_own_slowing": 0.9, "weight_kept_percent": 88, "on_the_dopant_percent": 2.0, "mostly_in_its_shell": "s", "on_the_replaced_atom_when_undoped_percent": 1.1}, "impurity_bands_in_the_gap": [{"mean_eV": 1.81, "range_eV": [1.72, 1.83], "filled_percent": 100, "on_the_dopant_percent": 32, "on_its_neighbours_percent": 53, "can_hold_electrons": 2}], "dopant's_own_levels": [{"shell": "s", "lies": "in the gap", "mean_eV": 1.81, "range_eV": [1.72, 1.83], "filled_percent": 100, "on_the_dopant_percent": 32}], "energies_looked_at_eV": [-1.2, 6.4]}, "LAK, a meta-GGA made for gaps and bonding": {"k_mesh": "3×3×3, through Γ", "spin": "It was run without spin.", "outcome": "It gives no free carriers.", "undoped_gap_eV": 1.98, "conduction_edge": {"note": "It isn't well defined, since the dopant spreads its weight over levels that lie well apart.", "split_between": [{"shift_eV": -0.543, "weight_percent": 45}, {"shift_eV": 0.374, "weight_percent": 54}]}, "valence_edge": {"shift_eV": -0.004, "weight_kept_percent": 100, "on_the_dopant_percent": 0.0}, "gap_between_the_cell's_filled_and_empty_bands_at_the_k_points_run_eV": 0.683, "conduction_band_at_the_level_that_one_electron_for_each_dopant_would_reach": {"slope_over_the_undoped_band's": 0.95, "with_only_the_seven_nearest_put_down_to_the_array": 0.93, "with_the_array's_own_slowing": 0.84, "weight_kept_percent": 82, "on_the_dopant_percent": 3.5, "mostly_in_its_shell": "s", "on_the_replaced_atom_when_undoped_percent": 1.1}, "impurity_bands_in_the_gap": [{"mean_eV": 1.63, "range_eV": [1.44, 1.67], "filled_percent": 100, "on_the_dopant_percent": 31, "on_its_neighbours_percent": 49, "can_hold_electrons": 2}], "dopant's_own_levels": [{"shell": "s", "lies": "in the gap", "mean_eV": 1.64, "range_eV": [1.58, 1.67], "filled_percent": 100, "on_the_dopant_percent": 31}], "energies_looked_at_eV": [-1.2, 5.9]}, "no_result": {"HSE06": "It wasn't run in this cell."}, "agreement": "The methods agree on the number of free carriers."}, "run_times": ["PBEsol relaxation of a doped cell in VASP, 12 runs (28 to 63 atoms): 66 to 544 s each on 8 vCPUs (AMD EPYC).", "r²SCAN relaxation of a doped cell in VASP, 13 runs (63 to 175 atoms): 1,319 to 12,388 s each on 32 vCPUs (AMD EPYC, Intel Xeon).", "r²SCAN relaxation of a doped cell in VASP, 4 runs (28 atoms): 631 to 2,141 s each on 16 vCPUs (AMD EPYC, Intel Xeon).", "r²SCAN bands of the doped cell in VASP (175 atoms): 7,124 s on 32 vCPUs (AMD EPYC).", "r²SCAN bands of the undoped cell in VASP (175 atoms): 2,347 s on 32 vCPUs (AMD EPYC).", "the doped cell's bands in VASP, with no result as it passed its time limit: 43,204 s on 32 vCPUs (AMD EPYC).", "TASK bands of the doped cell in VASP (175 atoms): 10,509 s on 32 vCPUs (AMD EPYC).", "TASK bands of the undoped cell in VASP (175 atoms): 14,621 s on 32 vCPUs (AMD EPYC).", "LAK bands of the doped cell in VASP (175 atoms): 2,641 s on 32 vCPUs (AMD EPYC).", "LAK bands of the undoped cell in VASP (175 atoms): 4,769 s on 32 vCPUs (AMD EPYC).", "r²SCAN stress of the doped cell in VASP (175 atoms): 8,135 s on 32 vCPUs (AMD EPYC).", "r²SCAN stress of the undoped cell in VASP (175 atoms): 6,287 s on 32 vCPUs (AMD EPYC)."]}